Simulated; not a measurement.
{"property": "hyperfine couplings of a paramagnetic defect, as ESR and ENDOR would see them", "host": "wurtzite GaN", "formula": "GaN", "defect": "Cd on a site of Ga next to Cd on a site of Ga", "symbol": "Cd_Ga–Cd_Ga", "charge": 1, "spin_S": "3/2", "method": "Every coupling is calculated by DFT, and not measured, in the plane-wave PAW program VASP 6.6.1 (a patched build), with the tensors as in Szász, Hornos, Marsman and Gali (Phys. Rev. B 88, 075202). Each is under its method's name: the screened hybrid HSE06; DD-PBE0, an unscreened hybrid with a share of 1/ε∞ = 0.184 of exact exchange (with ε∞ from r²SCAN in our DFT code); the meta-GGA r²SCAN; or the GGA PBEsol. With less exact exchange a trapped carrier tends to spread further. The cell has 156 sites, on r²SCAN's lattice from our DFT code, with the Γ point alone, a cutoff of 405 eV and the PAW files Cd_GW, Ga_d_GW and N. The starting structure and the spin came from an earlier search over sites, shapes and spins, in r²SCAN and HSE06 in our DFT code. HSE06 relaxed it at that spin, aiming at forces under 0.05 eV/Å. Each method was then made self-consistent at that one structure and spin, from HSE06's orbitals. To show the one k-point's error, which is probably smaller in the hybrids, PBEsol was also run on a 2×2×2 Monkhorst–Pack mesh. The contact term includes VASP's perturbative term for the core's polarisation at N, which VASP finds with a GGA's potential in every method. It leaves out the frozen core's polarisation at Cd and Ga. No zero-field splitting is given, since this method can't give one for spins on heavier atoms or on separate anions. The calculation is scalar-relativistic, with no spin–orbit coupling, and so has no g shift and no orbital term. It has no vibrations either. Nuclear spins, moments and abundances are from EasySpin's table, after Stone (IAEA INDC(NDS)-0658 and 0650).", "lab_check": "For nuclei other than transition-metal guests' own, the method passed its check against 73 measured couplings of 45 centres: HSE06's median error in a coupling's size was 7%, with 65 within 30%. DD-PBE0's was 7%, r²SCAN's 10% and PBEsol's 19%. HSE06's median error in 16 measured quadrupole couplings' sizes was 8%, and 58 of 71 centres had the point group of their source's model. Signs weren't checked, and many of the measured values were read from abstracts or from others' tables. Another 8 measured centres have no finished calculation.", "known_error": "In tests in HSE06 on a few centres, the largest coupling of the atom with the most spin changed by up to 7% in a cell twice as large (5 centres, in SiC, AlN, Si₃N₄ and HfO₂), by up to 3% with a higher cutoff and finer grids (9 centres), and by under 1% when relaxed further (10). In the first two of those tests, weaker couplings changed by up to 11% and 6%. All of those were at the Γ point. For five more centres in smaller cells of InGaZnO₄, In₂O₃ and ZnO, three of them at a mean-value point, the higher cutoff and finer grids changed none by over 4%. In narrower gaps the spin reaches further, and the errors are larger: for Se⁺ in Si, in PBEsol, 512 sites on a mesh changed the nearest Si's coupling by about 20%, and a weaker one by over a factor of two. Each PAW file was tested on a few small radicals or free ions, against all-electron X2C in PySCF in the same functional, with the coupling's operator by our own code. Each isotope below has VASP's error in a for the worst test with s-like spin, and for the worst with pure p or d spin, whose a comes from polarisation alone, where there was such a test. Those errors are percentages of the all-electron HSE06 value, and a positive one lies on the side away from zero. With p or d spin, much of r²SCAN's and PBEsol's difference from HSE06 in a is this error in the core's treatment, so b and the atoms' spins compare the functionals more fairly. The field gradients weren't tested in that way. Quadrupole couplings of B, Zn, Ga, Ge and In may be somewhat off. Searching 61 defects again, with three times the random moves, found a lower state at 7 of their 183 stable charges (4%).", "definitions": "Couplings are for H = S·A·I, with the state's whole spin S, and include the sign of the isotope's magnetic moment. The isotropic part a is the contact term. The axial part b is half of the dipolar principal value of largest size, so an axial tensor has a + 2b along its axis and a − b across it. At g = 2, 28.0 MHz splits a line by 1 mT. Vzz is the electric field gradient's principal value of largest size, and η is |Vxx − Vyy|/|Vzz|. In the methods other than HSE06, b and Vzz are from the principal values whose axes lie nearest to HSE06's. An atom's spin is the net spin, in electrons, of all the space that is nearer to it than to any other atom, so a vacancy's is shared among its neighbours. The parts by angular momentum are those within its PAW sphere, which misses much of a diffuse orbital and can take in some of a neighbour's. Places are in Å from the defect's middle. They and the axes are in the Cartesian frame of the primitive cell below. A small v is a vacancy.", "notes": ["Another state, with Sz = 1/2, was relaxed too, and in HSE06 lies 0.07 eV above this one. That one has opposed spins, and so is a mixture of spin states, whose own energies usually lie further apart.", "In PBEsol on the mesh a level is partly filled, or a filled one lies above an empty one, so there the state isn't a gapped ground state at this spin."], "structure_in_HSE06": {"in_words": "One Cd lies on a 4-fold site of Ga, with 4 N at 2.11 to 2.19 Å. One Cd lies on a 4-fold site of Ga, with 4 N at 2.12 to 2.23 Å. Those two atoms are 3.17 Å apart.", "atoms_as_element_x_y_z_spin": ["Cd 0.76 -0.47 -1.31 0.07", "Cd -0.76 0.47 1.31 0.07", "N -0.97 0.54 -2.00 0.05", "N -0.78 2.45 0.57 0.07", "N -0.76 0.38 3.45 0.20", "N 1.03 -0.65 0.81 0.57", "N 2.61 0.48 -1.99 0.39", "N 0.85 -2.55 -1.99 0.40", "N -2.57 -0.63 0.58 0.52"]}, "spin_on_all_atoms_by_element": {"HSE06": {"Cd": 0.13, "Ga": -0.08, "N": 2.95}, "DD-PBE0": {"Cd": 0.13, "Ga": -0.07, "N": 2.94}, "r²SCAN": {"Cd": 0.12, "Ga": -0.09, "N": 2.97}, "PBEsol": {"Cd": 0.14, "Ga": 0.02, "N": 2.84}, "PBEsol on the mesh": {"Cd": 0.15, "Ga": 0.04, "N": 2.8}}, "isotopes": {"¹¹¹Cd": {"I": "1/2", "γ/2π_MHz/T": -9.069, "natural_abundance_percent": 12.8, "tests_on_radicals": {"with s-like spin": {"all_electron_a_in_HSE06_MHz": -3658, "VASP's_error_percent": {"HSE06": -2, "r²SCAN": -4, "PBEsol": 2}}, "VASP's_error_in_b_in_HSE06_percent": 3}}, "⁶⁹Ga": {"I": "3/2", "γ/2π_MHz/T": 10.248, "Q_barn": 0.171, "natural_abundance_percent": 60.108, "tests_on_radicals": {"with s-like spin": {"all_electron_a_in_HSE06_MHz": 1783, "VASP's_error_percent": {"HSE06": -1, "r²SCAN": -3, "PBEsol": 0}}, "with pure p spin": {"all_electron_a_in_HSE06_MHz": -310, "VASP's_error_percent": {"HSE06": 22, "r²SCAN": 31, "PBEsol": 5}}, "VASP's_error_in_b_in_HSE06_percent": -2}}, "¹⁴N": {"I": "1", "γ/2π_MHz/T": 3.078, "Q_barn": 0.02044, "natural_abundance_percent": 99.632, "tests_on_radicals": {"with s-like spin": {"all_electron_a_in_HSE06_MHz": 127, "VASP's_error_percent": {"HSE06": 2, "r²SCAN": 13, "PBEsol": 5}}, "with pure p spin": {"all_electron_a_in_HSE06_MHz": 26.2, "VASP's_error_percent": {"HSE06": 6, "r²SCAN": 67, "PBEsol": 22}}, "VASP's_error_in_b_in_HSE06_percent": 3}}}, "about_the_shells": "No symmetry was imposed on the runs. The approximate point group has those of the crystal's operations that keep the nearby atoms within 0.07 Å (0.2 Å in a flexible network, if its bonds match), and the main spins and their couplings within 15%, in HSE06 or on a mesh if one was run. Spins and tensors are averaged over it, since the supercell and its k-point often have less symmetry than the defect. Where they split like nuclei by more than that, the group found is too low. A shell is the nuclei of one element that lie about as far from the defect's middle and whose principal values match within about 5% of the largest, by symmetry or by chance. Its values are their mean, and its place, neighbours and axis are those of one of them. Only the defect's own atoms, those with the most spin and the most strongly coupled are given, and none that lies nearly as close to the defect's image in the next cell. The values are for one frozen structure, whose spin can be gathered on fewer atoms than ESR finds. A real centre that hops or tunnels between like distortions shows their average, and one on another of the host's sites may differ.", "approximate_point_group": "C1", "shells": [{"nucleus": "¹¹¹Cd", "count": 1, "role": "the defect's own", "place_Å": "0.76 -0.47 -1.31", "from_the_nearest_atom_with_the_most_spin_Å": 2.14, "neighbours": "4 N at 2.11 to 2.19 Å", "spin_on_each_atom": {"HSE06": 0.066, "DD-PBE0": 0.067, "r²SCAN": 0.061, "PBEsol": 0.069, "PBEsol on the mesh": 0.079}, "spin_in_its_sphere_in_HSE06": {"s": -0.031, "p": 0.038, "d": 0.076, "f": 0.006}, "isotropic_a_MHz": {"HSE06": 278, "DD-PBE0": 227, "r²SCAN": 161, "PBEsol": 95.8, "PBEsol on the mesh": 107}, "axial_b_MHz": {"HSE06": 10.5, "DD-PBE0": 8.1, "r²SCAN": 3.2, "PBEsol": 2.47, "PBEsol on the mesh": 2.99}, "principal_values_in_HSE06_MHz": [299, 276, 258]}, {"nucleus": "¹¹¹Cd", "count": 1, "role": "the defect's own", "place_Å": "-0.76 0.47 1.31", "from_the_nearest_atom_with_the_most_spin_Å": 2.17, "neighbours": "4 N at 2.12 to 2.23 Å", "spin_on_each_atom": {"HSE06": 0.066, "DD-PBE0": 0.066, "r²SCAN": 0.058, "PBEsol": 0.065, "PBEsol on the mesh": 0.075}, "spin_in_its_sphere_in_HSE06": {"s": -0.029, "p": 0.041, "d": 0.07, "f": 0.006}, "isotropic_a_MHz": {"HSE06": 262, "DD-PBE0": 221, "r²SCAN": 153, "PBEsol": 89.0, "PBEsol on the mesh": 102}, "axial_b_MHz": {"HSE06": 11.4, "DD-PBE0": 10.3, "r²SCAN": 5.42, "PBEsol": 4.17, "PBEsol on the mesh": 5.56}, "principal_values_in_HSE06_MHz": [285, 261, 240]}, {"nucleus": "⁶⁹Ga", "count": 1, "place_Å": "-2.43 -0.50 -1.37", "from_the_nearest_atom_with_the_most_spin_Å": 4.09, "neighbours": "4 N at 1.90 to 1.96 Å", "spin_on_each_atom": {"HSE06": -0.003, "DD-PBE0": -0.002, "r²SCAN": -0.002, "PBEsol": 0.003, "PBEsol on the mesh": 0.004}, "spin_in_its_sphere_in_HSE06": {"s": -0.005, "p": -0.006, "d": 0.011}, "isotropic_a_MHz": {"HSE06": -33.3, "DD-PBE0": -32.4, "r²SCAN": -32.4, "PBEsol": -20.9, "PBEsol on the mesh": -22.1}, "axial_b_MHz": {"HSE06": 0.97, "DD-PBE0": 0.96, "r²SCAN": 0.68, "PBEsol": 0.77, "PBEsol on the mesh": 0.94}, "principal_values_in_HSE06_MHz": [-34.5, -34.0, -31.4], "axis_of_b_in_HSE06": "0.64 0.50 -0.58", "quadrupole_coupling_eQVzz/h_MHz": {"HSE06": 17.8, "DD-PBE0": 16.0, "r²SCAN": 12.8, "PBEsol": 12.2, "PBEsol on the mesh": 12.5}, "η_in_HSE06": 0.27}, {"nucleus": "⁶⁹Ga", "count": 1, "place_Å": "-2.36 -2.40 1.33", "from_the_nearest_atom_with_the_most_spin_Å": 3.86, "neighbours": "4 N at 1.94 Å", "spin_on_each_atom": {"HSE06": -0.007, "DD-PBE0": -0.006, "r²SCAN": -0.003, "PBEsol": 0.001, "PBEsol on the mesh": 0.0}, "spin_in_its_sphere_in_HSE06": {"s": -0.005, "p": -0.008, "d": 0.009}, "isotropic_a_MHz": {"HSE06": -32.9, "DD-PBE0": -27.7, "r²SCAN": -21.7, "PBEsol": -14.3, "PBEsol on the mesh": -15.4}, "axial_b_MHz": {"HSE06": 0.66, "DD-PBE0": 0.65, "r²SCAN": 0.38, "PBEsol": 0.43, "PBEsol on the mesh": 0.46}, "principal_values_in_HSE06_MHz": [-33.6, -33.5, -31.6], "axis_of_b_in_HSE06": "0.55 0.83 0.04", "quadrupole_coupling_eQVzz/h_MHz": {"HSE06": 11.3, "DD-PBE0": 9.63, "r²SCAN": 6.79, "PBEsol": 6.39, "PBEsol on the mesh": 6.9}, "η_in_HSE06": 0.36}, {"nucleus": "⁶⁹Ga", "count": 2, "place_Å": "2.42 2.28 -1.27", "from_the_nearest_atom_with_the_most_spin_Å": 3.85, "neighbours": "4 N at 1.94 to 1.95 Å", "spin_on_each_atom": {"HSE06": -0.002, "DD-PBE0": -0.002, "r²SCAN": -0.003, "PBEsol": 0.001, "PBEsol on the mesh": 0.001}, "spin_in_its_sphere_in_HSE06": {"s": -0.005, "p": -0.004, "d": 0.009}, "isotropic_a_MHz": {"HSE06": -30.6, "DD-PBE0": -27.8, "r²SCAN": -23.2, "PBEsol": -14.9, "PBEsol on the mesh": -15.1}, "axial_b_MHz": {"HSE06": 1.06, "DD-PBE0": 0.95, "r²SCAN": 0.4, "PBEsol": 0.35, "PBEsol on the mesh": 0.54}, "principal_values_in_HSE06_MHz": [-32.1, -31.2, -28.5], "axis_of_b_in_HSE06": "0.12 0.98 0.18", "η_in_HSE06": 0.5}, {"nucleus": "⁶⁹Ga", "count": 1, "place_Å": "-4.01 0.44 1.32", "from_the_nearest_atom_with_the_most_spin_Å": 5.18, "neighbours": "4 N at 1.94 Å", "spin_on_each_atom": {"HSE06": -0.006, "DD-PBE0": -0.004, "r²SCAN": -0.002, "PBEsol": 0.001, "PBEsol on the mesh": 0.001}, "spin_in_its_sphere_in_HSE06": {"s": -0.005, "p": -0.008, "d": 0.008}, "isotropic_a_MHz": {"HSE06": -31.4, "DD-PBE0": -28.0, "r²SCAN": -21.5, "PBEsol": -13.5, "PBEsol on the mesh": -14.9}, "axial_b_MHz": {"HSE06": 0.59, "DD-PBE0": 0.66, "r²SCAN": 0.41, "PBEsol": 0.4, "PBEsol on the mesh": 0.58}, "principal_values_in_HSE06_MHz": [-32.1, -32.0, -30.2], "axis_of_b_in_HSE06": "1.00 0.08 0.03", "quadrupole_coupling_eQVzz/h_MHz": {"HSE06": 11.3, "DD-PBE0": 9.78, "r²SCAN": 6.3, "PBEsol": 5.67, "PBEsol on the mesh": 6.73}, "η_in_HSE06": 0.34}, {"nucleus": "¹⁴N", "count": 1, "place_Å": "-2.57 -0.63 0.58", "from_the_nearest_atom_with_the_most_spin_Å": 3.6, "neighbours": "3 Ga at 1.94 to 1.96 Å and 1 Cd at 2.23 Å", "spin_on_each_atom": {"HSE06": 0.522, "DD-PBE0": 0.429, "r²SCAN": 0.236, "PBEsol": 0.186, "PBEsol on the mesh": 0.235}, "spin_in_its_sphere_in_HSE06": {"s": 0.013, "p": 0.354}, "isotropic_a_MHz": {"HSE06": 6.03, "DD-PBE0": 4.56, "r²SCAN": 4.64, "PBEsol": 1.56, "PBEsol on the mesh": 2.04}, "core's_part_of_a_in_HSE06_MHz": -8.66, "axial_b_MHz": {"HSE06": 8.32, "DD-PBE0": 6.82, "r²SCAN": 3.16, "PBEsol": 2.07, "PBEsol on the mesh": 3.1}, "principal_values_in_HSE06_MHz": [22.7, -2.46, -2.13], "axis_of_b_in_HSE06": "0.81 0.49 0.32", "quadrupole_coupling_eQVzz/h_MHz": {"HSE06": 3.59, "DD-PBE0": 2.76, "r²SCAN": 0.74, "PBEsol": 0.32, "PBEsol on the mesh": 0.81}, "η_in_HSE06": 0.03}, {"nucleus": "¹⁴N", "count": 1, "role": "the one with the most spin in HSE06", "place_Å": "1.03 -0.65 0.81", "neighbours": "2 Ga at 1.90 to 1.91 Å and 2 Cd at 2.14 to 2.17 Å", "spin_on_each_atom": {"HSE06": 0.566, "DD-PBE0": 0.54, "r²SCAN": 0.518, "PBEsol": 0.44, "PBEsol on the mesh": 0.463}, "spin_in_its_sphere_in_HSE06": {"s": 0.014, "p": 0.391}, "isotropic_a_MHz": {"HSE06": 5.84, "DD-PBE0": 5.15, "r²SCAN": 11.0, "PBEsol": 4.22, "PBEsol on the mesh": 4.32}, "core's_part_of_a_in_HSE06_MHz": -9.65, "axial_b_MHz": {"HSE06": 8.12, "DD-PBE0": 7.27, "r²SCAN": 5.68, "PBEsol": 3.92, "PBEsol on the mesh": 4.34}, "principal_values_in_HSE06_MHz": [22.1, -2.82, -1.75], "axis_of_b_in_HSE06": "-0.55 0.28 0.79", "quadrupole_coupling_eQVzz/h_MHz": {"HSE06": 3.51, "DD-PBE0": 3.01, "r²SCAN": 1.97, "PBEsol": 1.11, "PBEsol on the mesh": 1.37}, "η_in_HSE06": 0.28}], "agreement_between_methods": {"about": "Each is against HSE06. The overlap is 1 − Σ|s − s′|/Σ(|s| + |s′|) over all atoms, and is 1 where their spins are the same. The counts and the mean are over the shells above that have a principal value of 5 MHz or more in HSE06, and the mean is of the changes' sizes, in the principal value whose axis lies nearest to that of HSE06's largest.", "DD-PBE0": {"overlap_of_the_atoms'_spins": 0.92, "shells_with_the_same_sign_of_a": "8 of 8", "same_strongest_shell": true, "mean_change_in_the_largest_principal_value_percent": 13}, "r²SCAN": {"overlap_of_the_atoms'_spins": 0.75, "shells_with_the_same_sign_of_a": "8 of 8", "same_strongest_shell": true, "mean_change_in_the_largest_principal_value_percent": 29}, "PBEsol": {"overlap_of_the_atoms'_spins": 0.68, "shells_with_the_same_sign_of_a": "8 of 8", "same_strongest_shell": true, "mean_change_in_the_largest_principal_value_percent": 56}}, "host_crystal": {"space_group": "P6_3mc", "primitive_cell_Å": ["3.1839 0.0000 0.0000", "-1.5920 2.7574 0.0000", "0.0000 0.0000 5.1846"], "supercell_matrix": [[3, -1, 1], [-2, -3, 2], [1, -2, -2]], "nearest_image_Å": 12.6}, "run_times": ["a rough start in PBEsol or PBEsol+U, an HSE06 relaxation, and the couplings in HSE06 and then in the three other methods, and in PBEsol on a mesh, in VASP (156 atoms): 12,626 s on 32 vCPUs (AMD EPYC).", "a rough start in PBEsol or PBEsol+U and an HSE06 relaxation of the other state, in VASP (156 atoms): 4,881 s on 32 vCPUs (AMD EPYC)."]}